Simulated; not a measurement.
{"formula": "Ge3Si", "space_group": "P-4m2", "property": "barrier to an atom's migration", "of": {"atom": "Ge", "mechanism": "vacancy", "path": "the easiest"}, "method": {"name": "r²SCAN in a supercell, on paths from nudged elastic bands in the learned potential PET-MAD", "program": "The DFT code, with UPET 0.3.1 and ASE 3.30 for the paths", "known_error": "Neutral vacancies in crystals with a gap weren't tested against measurements, but plain r²SCAN missed 15 measured barriers of other vacancies by 0.12 eV on average."}, "notes": ["The barrier is the least energy, above the lowest form of one isolated vacancy, at which the hops that were found join into an endless path. The energy to make the vacancy, its binding to other defects, and zero-point motion are left out.", "The supercell has 64 atoms and repeats every 11.2 Å, with the crystal's lattice held. The supercell is neutral, but its vacancy may pass charge to the crystal's bands, and a real one may be charged.", "The potential's own values come from structures that the learned potential PET-MAD relaxed and DFT didn't. The potential was trained on r²SCAN.", "Within one search, any second potential only recalculates the energies, with no atom moved, and its figures aren't given here.", "An element's sites are numbered in the order in which the structure lists them.", "Fixed settings of the search for hops, unless a run says otherwise: BFGS relaxes the defect's forms to 0.015 eV/Å or for 150 steps, whichever comes first. A band starts with 5 to 9 images between its ends, and has springs of 1 eV/Å² and the improved tangent. FIRE moves it to 0.3 eV/Å or for 25 steps, and then, with its top image climbing and looser limits for the others, to 0.04 eV/Å or for 80 steps. A band that passes a resting place is split there. A top image that hasn't settled is then moved on its own, by BFGS. A hop is given up if its ends relax to other places, if over 0.12 eV/Å is left on its top image, or if an atom jumps over 2.2 Å between images. In a larger cell BFGS relaxes each form and saddle to 0.01 eV/Å or for 110 steps, with a saddle kept from moving along its band. Any band still running 120 minutes into the search is stopped, and so is any relaxation at 180 minutes.", "Fixed settings of DFT's correction of a hop: it takes up to 10 quasi-Newton steps, which start from the potential's force constants and move no atom over 0.2 Å. They end once the next is predicted to change the energy by under 0.02 eV, or 0.06 after the last that is allowed, and that change is added. A saddle whose first forces reach 0.15 eV/Å (rms) is also tested by a step off it, if any step is left."], "caution": "Some of these results are doubtful; see the notes after them.", "values": {"barrier_eV": 0.39, "path_crosses_the_crystal": "in the ab plane", "hops_calculated_in_DFT": [{"between": "Ge1 and Ge2", "length_Å": 2.45, "direction": "along ⟨201⟩", "saddle_above_the_lowest_form_eV": 0.39}], "energy_above_the_lowest_form_eV": {"Ge1": 0.0, "Ge2": 0.32}, "neighbours_of_the_moving_atom": {"at_the_limiting_saddle": "3 Ge at 2.58 to 2.66 Å and 2 Si at 3.04 Å", "nearest_other_atom_there": "Ge at 3.17 Å", "nearest_Ge_there_had_they_not_moved": "2.70 to 2.87 Å", "nearest_Ge_when_it_is_on_its_lattice_site": "2 at 2.45 Å"}, "by_the_learned_potential_alone": {"barrier_without_size_correction_eV": null, "energies_along_the_limiting_hop_without_size_correction_eV": [0.0, 0.06, 0.18, 0.27, 0.35, 0.38, 0.38], "limiting_hop_bows_by_Å": 0.0}}, "structure": {"cell": {"a": 3.967, "c": 5.604}, "sites": [["Ge", "1a", 0, 0, 0], ["Ge", "2g", 0, 0.5, 0.2557], ["Si", "1c", 0.5, 0.5, 0.5]], "relaxed_in": "r²SCAN", "starting_structure": "an ordered model of a disordered alloy, made by putting other elements into a structure from the Materials Project or the Crystallography Open Database and relaxing it with the learned potential PET-OMat"}, "ground_state": {"method": "r²SCAN", "program": "dft", "energy_above_hull_meV_per_atom": 8, "magnetic_order": "none"}, "notes_on_the_results": {"notes": ["As the potential relaxes it in this supercell, without DFT, the vacancy is lowest at Ge1. It is 0.38 eV higher at Ge2.", "The barrier isn't corrected for the strain between the defect and its periodic copies, which is often worth 0.1 eV. The potential's correction, from a cell of 320 atoms (21.0 Å), wasn't applied, since its energies, on structures that it relaxed and DFT didn't, shift there against each other by up to 0.38 eV, which is more than strain would explain, so the cell's size may matter more than usual.", "With the vacancy at rest the supercell has an empty level that is no higher than the top of the crystal's valence band, so the vacancy itself is probably charged.", "The supercell's net moment is 0.2 μB with the vacancy at rest, and 0.0 at the saddle. Each was started from one pattern of spins, and other states of the spins or orbitals, which weren't searched, could shift the barrier.", "On the potential's vacancy and saddle, r²SCAN found forces of 0.11 eV/Å (rms). Relaxing them in r²SCAN moved atoms by up to 0.16 Å. That took 3 steps for the vacancy and 1 step for the saddle.", "Joining hops into one network in all three directions takes 2.42 eV, by a calculation that rests partly on structures which only the potential relaxed.", "The potential's own barrier has no value, since the vacancy's forms shift against each other by 0.38 eV between supercells of 64 and 320 atoms. Taken as they stand, its energies give 0.38 eV in this supercell.", "The search follows a limited number of forms and hops, and can miss a lower path. Of 12 candidate hops, 6 were followed to a saddle.", "The remaining notes are on the crystal's structure and ground state.", "At its size, the gap in r²SCAN is typically 20 to 40% too narrow, by our tests, and can be under half the real one."]}, "run_times": {"this_property": ["The learned potential PET-MAD, relaxations and nudged elastic bands for a vacancy's hops (63 atoms, at least 6 paths, minima and saddles relaxed again with 319 atoms): 2.9 min on 16 vCPUs (Intel Xeon).", "The learned potential PET-MAD, finite-difference Hessian to precondition DFT's steps, 3 runs (63 atoms): 38 to 53 s each on 4 vCPUs (Intel Xeon), summing to 2.2 min.", "r²SCAN single point, 8 runs (63 atoms, 9 k-points, spin-polarised): 24 to 65 s each on 16 vCPUs (AMD EPYC), summing to 6.0 min.", "Together these used 2.5 vCPU-hours."]}}